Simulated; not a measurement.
{"formula": "Sc5Au2Si2", "space_group": "Cmce", "property": "Bader charges", "method": {"name": "r²SCAN, with Bader's analysis of the density", "program": "our DFT code", "known_error": "In our tests on over 100 crystals, our DFT code's and VASP's mean charges of an element differed by 0.01 e in the median, and by about 0.3 e at most, in perchlorates, where our DFT code's match a calculation with all the electrons."}, "notes": ["Sites are numbered by element in the order of the structure's list, and are given only where an element's atoms differ by 0.05 e or more.", "A Bader charge is not an oxidation state: in a salt it's usually smaller, and in an alloy it also counts how the atoms share the space.", "Our own script averages the atoms' charges, and gives any maximum of the density on a bond between two like atoms of a non-metal or metalloid to those atoms.", "Electrons between the atoms, as in an electride, count as an atom's unless the density has a maximum there.", "The values leave out spin–orbit coupling."], "structure": {"cell": {"a": 14.618, "b": 6.981, "c": 6.995}, "sites": [["Sc", "4a", 0, 0, 0], ["Sc", "16g", 0.1325, 0.1787, 0.327], ["Au", "8d", 0.2105, 0, 0], ["Si", "8f", 0, 0.1229, 0.6242]], "relaxed_in": "r²SCAN", "starting_structure": "a calculated one from the Alexandria database"}, "values": {"mean_charges_e": {"Sc": 1.55, "Au": -1.96, "Si": -1.92}, "charges_of_unlike_sites_e": {"Sc1": 1.49, "Sc2": 1.57}, "mean_basin_volumes_Å3": {"Sc": 11.7, "Au": 33.1, "Si": 27.0}}, "ground_state": {"method": "r²SCAN", "program": "our DFT code", "energy_above_hull_meV_per_atom": 24, "magnetic_order": "none"}, "run_times": {"this_property": ["Our DFT code, r²SCAN single point with Bader charges (18 atoms, 300 k-points): 12 s on 16 vCPUs (AMD EPYC)."]}}